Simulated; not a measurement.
{"formula": "BiSb3Te6", "space_group": "R-3m", "property": "phonon-limited carrier mobility", "of": {"carriers": "holes"}, "method": {"name": "An attempt at the iterated Boltzmann equation with all phonons and electron–phonon matrix elements in PBEsol at the structure given, dipoles and quadrupoles included, on bands that our own script fitted to HSE06's, with spin–orbit coupling in the bands but not in the permittivities", "program": "ABINIT 10.8.3, and our DFT code for HSE06's bands", "known_error": "In our tests it found imaginary phonons in several crystals that exist at 300 K, among them halides of silver and thallium, and cubic perovskites."}, "notes": ["The mobility is the ordered model's. Order can split the bands' edges, and scattering by disorder is left out, so the disordered alloy's may be several times lower.", "The phonon that bends the layers is hard to interpolate, and our own script may have corrected it, which moved that phonon by 15 to 27% in two tests.", "Spin–orbit coupling, which the permittivities lack, can bring the bands' edges up to about 1 eV closer with so heavy an element, so the electronic permittivity may be too low.", "The remaining notes are on the crystal's structure and ground state.", "The ground state's band edges weren't searched for again with spin–orbit coupling, so its gap with that may be too wide. The ground state's two gaps alone don't show whether spin–orbit coupling has inverted the bands.", "Without spin–orbit coupling, the gap in r²SCAN+rVV10 of a compound of Pb, Bi or Po can be far wider than the real one, as it is in PbTe and Bi₂Te₃.", "With spin–orbit coupling a gap in r²SCAN+rVV10 is usually too narrow, unless the bands are inverted, so it needn't be nearer the real one than the gap without."], "caution": "Some of these results are doubtful; see the notes after them.", "values": {"drift_mobility_300K_cm2_per_V_s": null}, "structure": {"cell": {"a": 8.628, "c": 31.106}, "sites": [["Bi", "6c", 0, 0, 0.3984], ["Sb", "18h", 0.1659, 0.8341, 0.9363], ["Te", "3a", 0, 0, 0], ["Te", "6c", 0, 0, 0.2162], ["Te", "9e", 0.5, 0, 0], ["Te", "18h", 0.1621, 0.8379, 0.1192]], "relaxed_in": "r²SCAN+rVV10", "starting_structure": "an ordered model of a disordered alloy, made by putting other elements into a structure from the Materials Project or the Crystallography Open Database and relaxing it with the learned potential PET-OMat"}, "ground_state": {"method": "r²SCAN+rVV10", "program": "our DFT code", "energy_above_hull_meV_per_atom": 0, "magnetic_order": "none"}, "notes_on_the_results": {"notes": ["No value is given, since our fit of PBEsol's bands to HSE06's misses some of HSE06's levels near the edge by too much, and since the crystal's softest phonons come out imaginary or near zero between the wavevectors that were calculated, either because it is very soft or unstable, or because there are too few of those. PBEsol, which didn't relax this structure and has no long-range dispersion forces, may also be at fault for those phonons.", "The run's numbers follow all the same, and may be far off. Its mobility at 300 K came out at 1,100 cm²/(V s) as a mean over directions, with 760 in the basal plane and 1,800 along c. Real phonons near zero energy scatter too strongly, since nothing here stiffens them as the atoms' own motion would at 300 K.", "The holes lie in six valleys near k = (0.25, 0, 1.37) in the cell's reciprocal vectors. The band's next maximum is 0.27 eV further from the gap, in six valleys near k = (0.24, 0.24, 0) in the cell's reciprocal vectors. The valleys' places and number are PBEsol's.", "Averaged over the holes at 300 K, their conductivity mass is 0.22 mₑ as a mean over directions and their density-of-states mass, for all the valleys together, 1.17 mₑ. The mobility and that conductivity mass imply that they lose their momentum every 140 fs.", "With PBEsol's gap widened by 0.23 eV, and without spin–orbit coupling, the electronic permittivity is 32.8 and the static one 95.1 as a mean over directions. The difference between their inverses, 0.020, and the polar phonons' energy set how strongly those of long wavelength scatter. The highest phonon has 20 meV, though the polar ones that scatter most may lie lower. At shorter wavelengths the scattering keeps more of PBEsol's own screening.", "With a third as many wavevectors for the carriers, the mobility is 303% higher, so the value isn't converged.", "The mobility across the layers, which are taken as perfectly stacked, may be far too high. In the one crystal that we tested, the electrons' came out at five to seven times the measured one."]}, "run_times": {"this_property": ["ABINIT, PBEsol search for band valleys with its ground state (20 atoms, bands with spin–orbit coupling): 2.9 h on 32 vCPUs (AMD EPYC).", "ABINIT, PBEsol DFPT electron–phonon coupling with its ground state and iterative Boltzmann mobilities, completed despite a soft phonon (20 atoms, 2×2×2 q-mesh, k-meshes up to 20×20×20 near the band edge, bands with spin–orbit coupling): 18 h on 60 vCPUs (AMD EPYC)."]}}